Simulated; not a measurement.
{"formula": "YRuRh", "space_group": "Imma", "property": "Bader charges", "method": {"name": "r²SCAN, with Bader's analysis of the density", "program": "our DFT code", "known_error": "In our tests on over 100 crystals, our DFT code's and VASP's mean charges of an element differed by 0.01 e in the median, and by about 0.3 e at most, in perchlorates, where our DFT code's match a calculation with all the electrons."}, "notes": ["A Bader charge is not an oxidation state: in a salt it's usually smaller, and in an alloy it also counts how the atoms share the space.", "Our own script averages the atoms' charges, and gives any maximum of the density on a bond between two like atoms of a non-metal or metalloid to those atoms.", "Electrons between the atoms, as in an electride, count as an atom's unless the density has a maximum there."], "structure": {"cell": {"a": 4.987, "b": 5.407, "c": 7.857}, "sites": [["Y", "4e", 0, 0.25, 0.6205], ["Ru", "4c", 0.25, 0.25, 0.25], ["Rh", "4a", 0, 0, 0]], "relaxed_in": "r²SCAN", "starting_structure": "a calculated one from the Alexandria database"}, "values": {"mean_charges_e": {"Y": 1.64, "Ru": -0.69, "Rh": -0.95}, "mean_basin_volumes_Å3": {"Y": 14.4, "Ru": 19.0, "Rh": 19.5}}, "ground_state": {"method": "r²SCAN", "program": "our DFT code", "energy_above_hull_meV_per_atom": 43, "magnetic_order": "none"}, "run_times": {"this_property": ["Our DFT code, r²SCAN single point with Bader charges (6 atoms, 10×10×10 k-mesh): 27 s on 4 vCPUs (AMD EPYC)."]}}